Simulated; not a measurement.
{"formula": "ZrIn3", "space_group": "I4/mmm", "property": "surface energy and work function", "of": {"face": "(1 0 1)", "termination": "half a plane of In, with In at 0.98 Å and Zr at 1.95 Å beneath it as cut"}, "method": {"name": "r²SCAN on a slab", "program": "our DFT code", "known_error": "In our r²SCAN tests, work functions were 0.2 eV too low on average and up to 0.7 (37 faces of 16 crystals), and five elements' mean surface energies within 21% of measurement; compounds' are untested."}, "notes": ["The surface stress is rough: in our test on one face of a metal, it went from 0.8 to 1.9 N/m with the mesh and the thickness.", "The cut leaves half of one plane on each side, and a face that ends in a whole plane can have very different values.", "The cut breaks 26.2 In–In (3.01 to 3.26 Å) and 17.5 Zr–In (3.01 to 3.26 Å) bonds per nm², for the two new faces together.", "The slab is bare and stoichiometric. A learned potential (PET-OMat) chose its cut and starting positions, from which r²SCAN relaxed it. A reconstruction may have been missed, and no other thickness was tried."], "caution": "The crystal's structure or ground state is in some doubt; see the notes after the results.", "values": {"surface_energy_J_per_m2": 1.08, "work_function_eV": 4.25, "tensile_surface_stress_averaged_over_directions_N_per_m": 1.6, "outer_atoms_move_out_from_slab_middle_A": {"In": -0.14}}, "structure": {"cell": {"a": 4.255, "c": 9.888}, "sites": [["Zr", "2a", 0, 0, 0], ["In", "2b", 0, 0, 0.5], ["In", "4d", 0, 0.5, 0.25]], "relaxed_in": "r²SCAN", "starting_structure": "a calculated one from the Materials Project", "slab": {"atoms": 32, "thickness_A": 15.6, "surface_cell": {"a": 5.79, "b": 8.35, "gamma": 108.6}}}, "ground_state": {"method": "r²SCAN", "program": "our DFT code", "energy_above_hull_meV_per_atom": 0, "magnetic_order": "none"}, "notes_on_the_results": {"notes": ["Another cut of this face gives 1.19 J/m², as the mean of its two sides.", "The remaining notes are on the crystal's structure and ground state.", "Only estimates put some other structures of this formula higher, so one may still be lower. They rest partly on a stored DFT result in ABINIT's r²SCAN, shifted by a fit to the scale of our DFT code's r²SCAN, and partly on a structure that a learned potential relaxed, and DFT didn't."]}, "run_times": {"this_property": ["The learned potential PET-OMat, first guess at the structure, which DFT may not use (4 atoms): 8 s on 4 vCPUs (AMD EPYC).", "The learned potential PET-OMat, screening and relaxations of candidate slabs, 3 runs (at most 112 atoms): from 32 s (1 face) to 1.9 min (12 faces) on 16 vCPUs, summing to 3.0 min.", "Our DFT code, r²SCAN relaxation in a fixed cell, 4 runs (cell with vacuum): from 14 s (12 atoms, 81 k-points, 5 steps) to 50 s (32 atoms, 35 k-points, 5 steps) on 16 vCPUs (AMD EPYC), summing to 2.3 min.", "Our DFT code, r²SCAN single point, 4 runs: from 28 s (8 atoms, 1,190 k-points) to 55 s (32 atoms, 70 k-points, cell with vacuum) on 16 vCPUs (AMD EPYC), summing to 2.7 min.", "Our DFT code, r²SCAN single point, 4 runs: from 26 s (12 atoms, 169 k-points, cell with vacuum) to 56 s (4 atoms, 2,340 k-points) on 4 vCPUs (AMD EPYC), summing to 2.5 min.", "Together these used 2.3 vCPU-hours.", "These runs were for 4 cuts of its faces together."]}}